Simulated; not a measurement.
{"formula": "Rb3KAg2P2", "space_group": "Pm", "property": "orbital make-up of the electronic states", "method": {"name": "r²SCAN+rVV10, with Löwdin's projections of the states", "program": "our DFT code", "known_error": "In our tests on 61 crystals, our DFT code and VASP agreed within 0.05 eV on a centre and 1 point on a share nine times in ten, but another choice of orbitals often changes a share by 10 to 60% of itself, and typically moves a centre by 0.1 eV, or by 0.3 for an early metal's d and 0.7 for a metal's p."}, "notes": ["Our DFT code projects the states on free atoms' orbitals, made orthogonal by Löwdin's method, and our own script averages over energy, so counts and shares are approximate.", "A shell's centre is the mean energy of the middle 80% of its filled states, over all its element's atoms, and its marks are the means around their 10% and 90% points. Its count includes its share of the bonds, so a formally empty shell has one too.", "Energies are from the valence-band top, and states are counted down to −12 eV, or −17 for Rb 4p, K 3p and P 3p. A shell may have gaps between its marks, so its centre is a mean and needn't be a level. Weight in a distant band can pull a mark far out, and the centre too.", "The shares of the highest filled and the lowest empty state are means over any states that are degenerate with them. Those within 0.3 eV can differ, since a flatter band nearby can outweigh that state.", "These states are calculated without spin–orbit coupling, which would split Rb 4p.", "The remaining notes are on the crystal's structure and ground state.", "The gap in r²SCAN+rVV10 is typically 20 to 30% too narrow, by our tests."], "caution": "Some of these results are doubtful; see the notes after them.", "structure": {"cell": {"a": 6.329, "b": 5.991, "c": 6.472, "beta": 104.67}, "sites": [["Rb", "1a", 0, 0, 0], ["Rb", "1a", 0.3449, 0, 0.6625], ["Rb", "1b", 0.0735, 0.5, 0.3765], ["K", "1b", 0.7289, 0.5, 0.7102], ["Ag", "2c", 0.5381, 0.25, 0.1908], ["P", "1a", 0.7809, 0, 0.4412], ["P", "1b", 0.3002, 0.5, 0.9363]], "relaxed_in": "r²SCAN+rVV10", "starting_structure": "a calculated one from the Open Quantum Materials Database"}, "values": {"filled_shells": {"Rb 4p": {"electrons_per_atom": 6.0, "centre_eV": -11.98, "lower_mark_eV": -12.3, "upper_mark_eV": -11.6}, "K 3p": {"electrons_per_atom": 6.0, "centre_eV": -14.83, "lower_mark_eV": -14.9, "upper_mark_eV": -14.8}, "Ag 4d": {"electrons_per_atom": 9.8, "centre_eV": -4.09, "lower_mark_eV": -4.7, "upper_mark_eV": -3.3}, "P 3p": {"electrons_per_atom": 4.6, "centre_eV": -1.08, "lower_mark_eV": -3.7, "upper_mark_eV": -0.2}}, "shares_within_0.3_eV_of_the_valence_band_top_percent": {"P 3p": 79, "Ag 4d": 8, "the rest": 12}, "shares_within_0.3_eV_of_the_conduction_band_bottom_percent": {"P 3p": 8, "Ag 4d": 1, "the rest": 92}, "shares_of_the_highest_filled_state_percent": {"P 3p": 78, "Ag 4d": 9, "the rest": 13}, "shares_of_the_lowest_empty_state_percent": {"P 3p": 2, "the rest": 98}}, "ground_state": {"method": "r²SCAN+rVV10", "program": "our DFT code", "energy_above_hull_meV_per_atom": 4, "magnetic_order": "none"}, "notes_on_the_results": {"notes": ["The highest energy at which Rb 4p holds most of the states is −11.52 eV, and the next band begins 1.80 eV above that. The highest energy at which K 3p holds most of the states is −14.77 eV, and the next band begins 2.35 eV above that.", "The rest of the states lies in shells that aren't named, such as most elements' outer s, or in no orbital, as between the atoms. At the conduction-band bottom it is so large that the named shells are a poor description. Most metals' empty p shells aren't projected on, so their neighbours' counts and shares take in part of that weight."]}, "run_times": {"this_property": ["Our DFT code, r²SCAN+rVV10 single point with density of states (8 atoms, 80 k-points, 810-point k-mesh for the density of states): 65 s on 16 vCPUs (Intel Xeon)."]}}